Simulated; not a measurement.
{"formula": "FeCrF6", "space_group": "R-3", "property": "electric field gradients and quadrupole couplings", "method": {"name": "r²SCAN+U (U = 2.5 eV on Fe and 1 eV on Cr)", "program": "dft", "known_error": "In our tests on 74 crystals, none a known magnet or with a U, 83 quadrupole couplings lay typically 10% from the measured ones, but small ones can be far off, and in four salts with nearly degenerate d orbitals Fe's Mössbauer splittings were mostly 1.6 to 3 times too large."}, "notes": ["The gradients are for atoms at rest. Vzz is the tensor's principal value of largest size. A coupling is the size of eQVzz/h, for the isotope's tabulated quadrupole moment Q (Stone, IAEA, INDC(NDS)-0833, 2021).", "The gradients are those of the magnetic state, whose order, uneven filling of the orbitals or slight distortion can give a site a gradient or an asymmetry that the structure's symmetry forbids. Where it makes a site's atoms differ, the largest is given. An NQR line leaves out the hyperfine field of that order, which would split it.", "The remaining notes are on the crystal's structure and ground state.", "In our tests on five chlorides and bromides, the gap in r²SCAN with a U was up to 1.5 eV too narrow. We have tested no fluoride, whose gap may be several eV too narrow.", "r²SCAN+U can choose the wrong magnetic order, or give one to a crystal that really has none."], "values": {"sites": {"Fe": {"Vzz_1e21_V_per_m2": -0.64, "asymmetry": 0.0}, "Cr": {"Vzz_1e21_V_per_m2": -0.179, "asymmetry": 0.0, "Vzz_axis": "along c", "isotope": "53Cr", "quadrupole_coupling_size_MHz": 0.651, "highest_NQR_line_MHz": 0.325}, "F": {"Vzz_1e21_V_per_m2": 11.7, "asymmetry": 0.25}}}, "structure": {"cell": {"a": 5, "c": 13.369}, "sites": [["Fe", "3a", 0, 0, 0], ["Cr", "3b", 0, 0, 0.5], ["F", "18f", 0.0035, 0.3796, 0.2494]], "relaxed_in": "r²SCAN+U (U = 2.5 eV on Fe and 1 eV on Cr)", "starting_structure": "a calculated one from the Alexandria database"}, "ground_state": {"method": "r²SCAN+U", "program": "dft", "energy_above_hull_meV_per_atom": 3, "magnetic_order": "ferrimagnetic"}, "notes_on_the_results": {"notes": ["By Löwdin's projections, Cr's d orbitals hold 4.00 electrons, and dxy + dx²−y² − (dxz + dyz)/2 − dz² is +0.01, with z along the axis of Vzz. These counts move charge from anions to cations, so they compare only between sites with like neighbours, and to about 0.03 electron. A positive imbalance makes Vzz more positive, but uneven p orbitals, which aren't counted, often outweigh it."]}, "run_times": {"this_property": ["r²SCAN+U single point with electric field gradients (8 atoms, 432 k-points, spin-polarised): 32 s on 4 vCPUs (AMD EPYC).", "r²SCAN+U single point (8 atoms, 432 k-points, spin-polarised): 37 s on 4 vCPUs (AMD EPYC).", "Together these used 4.6 vCPU-minutes."]}}